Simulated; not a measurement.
{"formula": "MgCd2Se2S", "space_group": "Cmc2_1", "property": "point defect", "of": {"defect": "Pm on Cd's site"}, "method": {"name": "HSE06 supercell at one k-point, with the atoms held where r²SCAN+rVV10 left them after a search in PBEsol, and corrected for its size, with the 4f electrons of Pm held in the core, as many as Pm³⁺ has", "program": "VASP 6.6.1, with our DFT code for the band gap and the permittivities, and pydefect 0.10.1 for the correction", "known_error": "This sort of defect wasn't checked systematically, but donors' levels deeper than 0.1 eV were 0.3 eV from measured ones on average, and anion vacancies' 0.5 eV; any level at which the 4f shell of Pm gains or loses an electron is missing, and so is any charge that needs one."}, "notes": ["Charges from +1 to −1 were calculated, in a supercell of 48 atoms whose images lie 10.0 Å apart. There, at one mean-value k-point, away from Γ, VASP relaxed eleven defect structures with PBEsol, and then, with r²SCAN+rVV10, the best at each charge that the defect held. A relaxation stops, often at its first step in the second functional, once it is predicted to gain under 4 meV more in the first or 8 meV in the second, and that gain is counted. One that runs out of steps may have up to 50 meV left. The size correction (after Kumagai and Oba) uses a static permittivity of 8.1 to 8.7 by axis.", "Only the nearest neighbours are listed, so longer bonds may be left out.", "The remaining notes are on the crystal's structure and ground state.", "The gap in r²SCAN+rVV10 is typically 20 to 30% too narrow, by our tests."], "caution": "Some of these results are doubtful; see the notes after them.", "structure": {"cell": {"a": 12.679, "b": 7.286, "c": 6.844}, "sites": [["Mg", "4a", 0, 0.153, 0], ["Cd", "8b", 0.1608, 0.3266, 0.4818], ["Se", "8b", 0.1607, 0.327, 0.869], ["S", "4a", 0, 0.1538, 0.3571]], "relaxed_in": "r²SCAN+rVV10", "starting_structure": "a calculated one from the Alexandria database"}, "values": {"host_band_gap_eV": 2.46, "stable_charges": [1, 0], "transition_levels": [{"charges": "+1/0", "above_valence_band_eV": 2.43, "below_conduction_band_eV": 0.04, "kind": "shallow donor"}]}, "ground_state": {"method": "r²SCAN+rVV10", "program": "our DFT code", "energy_above_hull_meV_per_atom": 42, "magnetic_order": "none"}, "notes_on_the_results": {"notes": ["VASP then ran HSE06 on two of the defect's structures and on the perfect cell, with the atoms held. Those are the states that were stable in r²SCAN or might become so, and the hybrid hasn't tested any other charge. The valence-band top is the perfect cell's highest level, moved by r²SCAN's step from its k-point to the true top, and the gap of 2.5 eV is HSE06's by our DFT code.", "As the Fermi level rises through the gap, the defect's charge goes from +1 to 0. (+1/0) is shallow: no deeper state of its electron was found, and a hydrogen-like model with a calculated band mass of 0.18 free-electron masses binds it by roughly 0.036 eV. No negative state was found to be stable in the gap.", "Counting from the valence-band top, the study from r²SCAN+rVV10's energies, in the same gap, has (+1/0) shallow, about 0.036 eV from the conduction-band bottom by a hydrogen-like model.", "At a charge of +1, it has 1 S at 2.68 Å and 3 Se at 2.78 to 2.83 Å, where Cd had 1 S at 2.54 Å and 3 Se at 2.64 Å.", "In HSE06 some of the charge is in a band at a charge of 0, so that state is left out.", "The 4f electrons of Pm are held in the core, so any band edge, level or trapping that they would bring is left out. At a charge of −1 the extra electrons spread widely from each of the search's usual starting structures that settled in PBEsol, whose conduction band lies too low. So four distorted starting structures were relaxed again at a k-point where that band lies 1.02 eV higher. The lowest structure that kept those electrons localised was relaxed in r²SCAN+rVV10 at the usual k-point, and kept them there too.", "These further numbers aren't settled. A state at a charge of 0 isn't counted, since some of the charge is in a band. If it is counted, then by HSE06's own states, at +1 and 0, (+1/0) lies 0.58 eV inside the conduction band. The energy of so spread an electron depends on the cell. At its one k-point, the perfect crystal's lowest empty level lies 0.89 eV above the conduction-band bottom, and the electron gains up to 0.10 eV by exchange with itself.", "A shallow level's depth isn't the hybrid's own, since the model takes its mass and permittivity from the study in r²SCAN. HSE06 often makes so wide a gap too narrow, by a few tenths of an eV or, in the widest, by over 2 eV, so levels may lie further from one edge or both than is given, and one just inside the true gap may be missed."]}, "run_times": {"this_property": ["Our DFT code, r²SCAN single point, 2 runs (12 atoms): 14 s (36 k-points) and 30 s (120 k-points) on 4 vCPUs (AMD EPYC).", "Our DFT code, r²SCAN single point with band energies, 2 runs (12 atoms, 36 k-points): 13 s (bands at 4 k-points) and 38 s (bands at 55 k-points) on 4 vCPUs (AMD EPYC).", "Our DFT code, HSE06 single point with band energies (12 atoms, 36 k-points, bands at 1 k-point): 86 s on 16 vCPUs (AMD EPYC).", "Our DFT code, r²SCAN single point with band energies (12 atoms, 64 k-points, bands at 4 k-points): 12 s on 4 vCPUs (AMD EPYC 9R45).", "Our DFT code, r²SCAN DFPT Γ-point phonons, permittivity and Born charges with their ground state (12 atoms, 60 k-points, 5×5×5 k-mesh for the density and further k-points of its own for the field's response): 7.2 min on 4 vCPUs (Intel Xeon 6975P-C).", "pydefect, finite-size charge corrections, 12 runs: 2 to 3 s each on 4 vCPUs (AMD EPYC), summing to 34 s.", "Its runs, timed or not, include those on the perfect crystal, and the semilocal search for the defect's structures."]}}